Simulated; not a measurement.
{"formula": "ZrCoBi", "space_group": "F-43m", "property": "dielectric response", "method": {"name": "r²SCAN perturbation theory, at 0 K", "program": "dft", "known_error": "In our tests of r²SCAN on salts of Pb or Bi, without spin–orbit coupling, the static permittivity was typically 17% from the measured one and up to 68% (12 crystals), and the electronic permittivity was typically 26% too low where it was over 10 (6 crystals)."}, "notes": ["The indices and the reflectance, at normal incidence, hold well below the gap and above the vibrations, and the polarisability is by Clausius and Mossotti's relation.", "The listed frequencies are harmonic, at Γ and transverse, with each degenerate set given once. Stability away from Γ wasn't calculated.", "The static permittivity is for a cell that keeps its shape, so it leaves out any part from a piezoelectric strain."], "caution": "Some of these results are doubtful; see the notes after them.", "values": {"static_permittivity": 28.2, "electronic_permittivity": 18.6, "ionic_permittivity": 9.57, "refractive_index": 4.32, "principal_refractive_indices": [4.317, 4.317, 4.317], "birefringence": 0.0, "reflectance_below_the_gap": 0.389, "electronic_polarisability_Å3_per_formula_unit": 12.1, "static_permittivity_tensor": [[28.2, 0, 0], [0, 28.2, 0], [0, 0, 28.2]], "electronic_permittivity_tensor": [[18.6, 0, 0], [0, 18.6, 0], [0, 0, 18.6]], "born_charges_e": [{"site": "Zr", "mean": 3.0}, {"site": "Co", "mean": -4.98}, {"site": "Bi", "mean": 1.98}], "infrared_active_frequencies_cm-1": [177, 218], "permittivity_that_each_adds": [0.3, 9.27], "other_optical_frequencies_cm-1": [], "highest_polar_longitudinal_frequency_cm-1": 267}, "structure": {"cell": {"a": 6.184}, "sites": [["Zr", "4a", 0, 0, 0], ["Co", "4c", 0.25, 0.25, 0.25], ["Bi", "4b", 0.5, 0.5, 0.5]], "relaxed_in": "r²SCAN", "starting_structure": "a calculated one from the Materials Project"}, "ground_state": {"method": "r²SCAN", "program": "dft", "energy_above_hull_meV_per_atom": 0, "magnetic_order": "none"}, "notes_on_the_results": {"notes": ["The k-mesh may be coarse for the vibrations. It wasn't refined further, since a small error in their forces would change the static permittivity by under 4%.", "Of the 9.57 that the ions add to the mean permittivity, 9.27 comes from the vibration at 218 cm⁻¹ (kinetic energy 71% Co and 28% Zr). The lowest vibration that adds 0.1 or more is at 177 cm⁻¹ (46% Zr, 41% Bi and 13% Co), and adds 0.30. The polar vibrations' mean frequency, weighted by what each adds and taken over inverse squares, is 216 cm⁻¹.", "The lowest optical vibration's kinetic energy is 46% Zr, 41% Bi and 13% Co, and the highest one's 71% Co and 28% Zr.", "With so narrow a gap the electronic permittivity can be far off.", "The remaining notes are on the crystal's structure and ground state.", "Spin–orbit coupling narrows the gap in r²SCAN little, if at all. In our tests on such compounds of Pb, Bi or Po, that gap was typically 20 to 30% narrower than HSE06's, which may itself be too wide."]}, "run_times": {"this_property": ["r²SCAN DFPT Γ-point phonons, permittivity and Born charges with their ground state (3 atoms, 6×6×6 k-mesh, 6×6×6 k-mesh for the density and further k-points of its own for the field's response): 10 s on 4 vCPUs (AMD EPYC)."]}}